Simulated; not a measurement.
{"property": "core-level binding energies and their shifts (XPS)", "surface": "bare Ir(111)", "species": "OH (hydroxyl radical), adsorbed whole. Its O is bonded to 2 Ir of the surface.", "structure_from": "r²SCAN+rVV10 in our DFT code relaxed it, after a search with a learned potential. It's the lowest structure found in which the adsorbate stays whole, and its reactions, which may lead lower, weren't searched for. In that functional it lies at -2.71 eV from the clean slab and the free adsorbate.", "series": ["Core levels after adsorption of OHx on bare Ir(111), changing the number of H", "Core levels after adsorption of the radicals CH3, NH2, OH and F on bare Ir(111), changing the element", "Core levels after adsorption of OH on the close-packed faces of bare metals, changing the metal"], "slab": "The slab was cut from the bulk crystal, with 4 atomic layers. The lowest 2 are held at the bulk's places. Here its cell has 64 Ir, O and H in all, on 1.02 nm², which makes 0.98 of the added species per nm².", "definition": "A binding energy is the energy that takes one electron out of that atom's core shell, with the other electrons relaxed and the nuclei held, as in the main line of an X-ray photoelectron spectrum (XPS). It counts from the Fermi level. For a shift from a gas, the clean face's work function is added. A shift is this line less the other, so that a positive one is a higher binding energy. Its initial-state part is the change in the depth of the shell's Kohn–Sham level without a hole, and its final-state part is the rest, which is negative where the hole is better screened. Satellites, multiplets and vibrations are left out.", "method": "Plane-wave PAW DFT in VASP 6.6.1, in r²SCAN, RPBE and PBEsol, all on that one structure, with a cutoff of 450 eV, real-space projectors, Gaussian smearing of 0.15 eV, a shifted 3×3 mesh, and the Coulomb kernel cut off across the vacuum. The PAW files are Ir, O and H. Each energy is the difference of two self-consistent total energies, with and without the hole (ΔSCF). The hole is spherical and has no spin, and the rest of the core is frozen. The runs have no spin. The electron goes to the Fermi level. Our own classical correction, for a charge and its mirror image with the calculated dipole, takes out the repulsion of the hole's periodic images. Charges are Bader's, from critic2, and count the hole's own. They're only a rough guide to a shift, since a hole makes its atom's basin swell, and the border between two atoms of one element moves easily. So a species' gain of Bader electrons overstates what the hole draws from the slab, most of all where its atom is bonded to the surface. A bond here is a distance within about 0.4 Å of the sum of two covalent radii.", "scale": "The calculation gives only differences, so each functional is made to match one measured line of each element, which no shift depends on: O 1s at 539.9 eV in H2O gas (as given by Ozaki et al., 2016); Ir 4f7/2 at 60.8 eV from the Fermi level in iridium (as given by the X-Ray Data Booklet).", "known_errors": "Our lab check was on faces of metals, clean and with atoms or small molecules. r²SCAN missed 19 measured shifts of the substrate's own top atoms by 0.07 eV on average, or 20% of their mean size (RPBE by 0.06 eV and PBEsol by 0.06 eV), and by 0.1 at most, and had the right sign in 15 of the 15 of 0.2 eV or more. It missed 34 binding energies by 0.20 eV on average, or 0.05% (RPBE by 0.26 eV and PBEsol by 0.27 eV), and by 0.7 at most. In a change of those from one species or surface to another it missed by 0.29 eV, or 23% of the changes' mean size. That met our own marks. On the molecules by which we chose the PAW files, r²SCAN's shifts differed on average from those of all-electron PySCF, whose whole core relaxes, by 0.03 eV for O (2%; 8 molecules; 0.05 eV in the final-state part alone). No all-electron calculation has tested the frozen core of Ir. In tests on Al, Cu or Ru, a line moved by 0.02 eV on average and 0.07 at most with the holes twice as far apart, at the same coverage (6 holes, in PBEsol); by 0.01 eV on average and 0.02 at most with a finer k-mesh (6 holes, in PBEsol); by 0.04 eV on average and 0.14 at most with a cutoff of 600 eV and exact projectors (6 holes, in r²SCAN). At the top of a tall species the holes' distance moved one by 0.11 eV. No thicker slab of a metal was tested. No shift of a surface species from a free molecule was checked against measurements, and such a one also has the error of the face's vacuum level. The lines are for this coverage, and include the field of the species in the other cells. In three PBEsol tests outside metals, a quarter of the coverage moved a line by 0.14 to 0.37 eV, or 14 to 27% of the species' change to the vacuum level. A line also depends on its structure: bonds 0.02 Å shorter moved one molecule's Hf 4f by 0.22 eV.", "substrate": {"about": "Its own lines are of a hole in a supercell of 64 atoms of the bulk crystal, at the slab's calculated lattice. The scales' crystals have lattices of their own, so even a pure metal's line can differ a little from the one that sets its scale.", "binding_energy_eV": {"Ir 4f7/2": {"r²SCAN": 60.81, "RPBE": 60.81, "PBEsol": 60.81}}, "clean_face's_work_function_eV": {"r²SCAN": 5.56, "RPBE": 5.35, "PBEsol": 5.64}, "work_function_with_the_species_in_r²SCAN_eV": 5.37}, "lines": [{"line": "O 1s", "atom": "O1", "which_is": "O in OH, bonded to H, and to 2 Ir of the surface", "atoms_like_it_with_itself": 1, "bond_lengths_ang": {"H": [0.97], "surface Ir": [2.13, 2.13]}, "height_over_the_clean_face's_outermost_heavy_atom_ang": 1.7, "binding_energy_eV": {"r²SCAN": 530.66, "RPBE": 530.75, "PBEsol": 530.86}, "shifts": [{"from": "free H2O's O bonded to 2 H", "eV": {"r²SCAN": -3.67, "RPBE": -3.79, "PBEsol": -3.4}, "initial-state_part_in_r²SCAN_eV": 2.03, "final-state_part_in_r²SCAN_eV": -5.7}], "in_r²SCAN": {"bader_charge_without_and_with_the_hole_e": [-1.01, -0.83], "species'_gain_of_bader_electrons_with_the_hole": 0.6, "correction_for_the_hole's_images_already_included_eV": -0.01}}, {"line": "Ir 4f7/2", "atom": "Ir2", "which_is": "surface Ir bonded to 9 Ir, and to O of the species", "atoms_like_it_with_itself": 2, "bond_lengths_ang": {"Ir": "2.68 to 2.79", "species O": [2.13]}, "height_over_the_clean_face's_outermost_heavy_atom_ang": 0.1, "binding_energy_eV": {"r²SCAN": 60.62, "RPBE": 60.62, "PBEsol": 60.63}, "shifts": [{"from": "the substrate's own line", "eV": {"r²SCAN": -0.19, "RPBE": -0.19, "PBEsol": -0.18}, "initial-state_part_in_r²SCAN_eV": -0.2, "final-state_part_in_r²SCAN_eV": 0.01}], "in_r²SCAN": {"bader_charge_without_and_with_the_hole_e": [0.15, -0.01], "correction_for_the_hole's_images_already_included_eV": 0.0}}], "agreement_of_the_functionals": {"shifts_whose_sign_they_agree_on": 2, "shifts_whose_sign_they_disagree_on": 0, "their_mean_span": "0.20 eV, or 11% of the shifts' mean size"}, "clean_face's_top_atoms'_binding_energies_in_r²SCAN_eV": ["Ir bonded to 9 Ir, 0.0 Å deep: 60.34", "Ir bonded to 12 Ir, 2.2 Å deep: 60.96"], "structure": {"about": "In Å, with z along the outward normal. The atoms with lines are numbered, and the rest of the species and the slab's nearest atoms follow.", "cell_ang": [[10.844, 0.0, 0.0], [-5.422, 9.391, 0.0], [0.0, 0.0, 19.0]], "atoms": ["O1 0.00 0.00 0.00", "Ir2 0.69 1.15 -1.66", "H -0.75 0.43 0.44", "Ir -0.65 -1.18 -1.66", "Ir 2.01 1.94 -3.85", "Ir -2.10 1.21 -1.75", "Ir 3.41 1.17 -1.72", "Ir 0.68 -0.39 -3.89", "Ir 2.03 3.52 -1.71", "Ir -0.67 1.95 -3.88", "Ir 2.09 -1.21 -1.74", "Ir -0.68 3.53 -1.71"]}, "run_times": ["the ground state of a slab in VASP, in PBEsol and then RPBE and then r²SCAN (66 atoms): 1,018 s on 16 vCPUs (AMD EPYC).", "a core hole of a slab in VASP, in PBEsol and then RPBE and then r²SCAN, 2 runs (66 atoms): 1,403 to 2,267 s each on 16 vCPUs (AMD EPYC, Intel Xeon)."]}